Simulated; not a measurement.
{"property": "core-level binding energies and their shifts (XPS)", "surface": "amorphous SiO₂ with 4.1 OH per nm²", "species": "What this step leaves on the surface.", "step": "Co-reactant's ligand exchange, on amorphous SiO₂ with 4.1 OH per nm²: first Si(nPr)Cl₃ binds at O–H and loses Cl as HCl; and in this step H₂O replaces the grafted group's Cl with OH, releasing HCl", "equation": "O–Si(nPr)Cl₂* + H₂O → O–Si(nPr)Cl(OH)* + HCl", "notation": "A star marks what is bound to the surface. The atoms before a grafted atom count the surface's hydrogens that its ligands have taken, and it may be bonded to more. nPr is propyl.", "molecules": ["Si(nPr)Cl₃, trichloro(propyl)silane", "H₂O, water", "HCl, hydrogen chloride"], "structure_from": "r²SCAN+rVV10 in our DFT code relaxed it, after a search with a learned potential. In that functional the step's energy is -0.21 eV, where a negative one is downhill. That doesn't show that the step occurs, and the product may have lower forms.", "series": ["Core levels after a step on several surfaces: first Si(nPr)Cl₃ binds at X–H and loses Cl as HCl; and in this step H₂O replaces the grafted group's Cl with OH, releasing HCl, changing the surface", "Core levels after a step on amorphous SiO₂ with 4.1 OH per nm²: first Si(nPr)L₃ binds at O–H and loses L as HL; and in this step H₂O replaces the grafted group's L with OH, releasing HL, changing the ligand L", "Core levels after a step on amorphous SiO₂ with 4.1 OH per nm²: first a precursor of Si binds at O–H and loses Cl as HCl; and in this step H₂O replaces the grafted group's Cl with OH, releasing HCl, changing the rest of the precursor"], "slab": "The slab was cut from a glass that the learned potential PET-MAD-S 1.6 quenched from the melt, and that r²SCAN+rVV10 relaxed to zero stress. Its lower part is held, and the cut bonds there are capped with H or OH. That potential chose which silanols to condense, and annealed the top, and r²SCAN+rVV10 then chose among several forms. Here its cell has 61 O, 30 Si, 19 H, 3 C and Cl in all, on 1.45 nm², which makes 0.69 of the added species per nm². This is one patch of 1.5 nm² of one glass, whose sites differ from each other and from other patches'. It has strained small rings, and hollows about 5 Å deep. The clean face is metastable, as a rearranged form of a slab of 101 atoms lies about 1.6 eV lower in r²SCAN+rVV10.", "definition": "A binding energy is the energy that takes one electron out of that atom's core shell, with the other electrons relaxed and the nuclei held, as in the main line of an X-ray photoelectron spectrum (XPS). It counts from the clean face's vacuum level, with the substrate's own lines held where they are on the clean face, as spectra are aligned in practice. A measured spectrum counts from the sample's Fermi level, and so lies several eV lower, so it's the distances between the lines here, the substrate's included, that compare with one. A shift is this line less the other, so that a positive one is a higher binding energy. Its initial-state part is the change in the depth of the shell's Kohn–Sham level without a hole, and its final-state part is the rest, which is negative where the hole is better screened. Satellites, multiplets and vibrations are left out.", "method": "Plane-wave PAW DFT in VASP 6.6.1, in r²SCAN, HSE06 and PBEsol, all on that one structure, with a cutoff of 450 eV, real-space projectors, Gaussian smearing of 0.05 eV, the Γ point, and the Coulomb kernel cut off across the vacuum. The PAW files are O, Si_GW, H, C and Cl_GW. Each energy is the difference of two self-consistent total energies, with and without the hole (ΔSCF). The hole is spherical and has no spin, and the rest of the core is frozen. The runs have no spin. The electron leaves the slab. Our own classical correction turns the thin slab, with a hole in every cell, into a thick solid with one hole. It treats the hole as a charge in a layered dielectric (after Komsa and Pasquarello, Phys. Rev. Lett. 110, 095505, 2013), whose permittivity is the slab's own answer to a field in r²SCAN. With a hole the bands' fillings are held, with few or no empty bands, so VASP's warnings of too few bands and of their order are expected. The energy is minimised until a step gains under 3 meV, or for at most 16 steps (twice, if those still gain over 30), in PBEsol from the ground state's orbitals, and then in each other functional from the last one's. That aims at the state which grows out of the ground state, though where the hole pulls an empty level down, electrons can drift into it. Charges are Bader's, from critic2, and count the hole's own. They're only a rough guide to a shift, since a hole makes its atom's basin swell, and the border between two atoms of one element moves easily. So a species' gain of Bader electrons overstates what the hole draws from the slab, most of all where its atom is bonded to the surface. A bond here is a distance within about 0.4 Å of the sum of two covalent radii. For H that is 0.3 Å, so a line's fragment may be named without an H that bridges to the surface.", "scale": "The calculation gives only differences, so each functional is made to match one measured line of each element, which no shift depends on: Si 2p3/2 at 107.1 eV in SiH4 gas (our estimate from the 107.3 eV that Ozaki et al., 2016 give for Si 2p, which we take for the doublet's centre); Cl 2p3/2 at 207.39 eV in HCl gas (as given by Beach, 1985); O 1s at 539.9 eV in H2O gas (as given by Ozaki et al., 2016); C 1s at 290.84 eV in CH4 gas (as given by Wang and Chong, 2025).", "known_errors": "Our lab check was on OH, water and small molecules on oxides, half of them on TiO₂. r²SCAN missed 14 measured shifts between two lines of one element in one sample by 0.30 eV on average, or 11% of their mean size (HSE06 by 0.31 eV and PBEsol by 0.29 eV), and by 1.1 at most, and had the right sign in 14 of the 14 of 0.2 eV or more. It missed 4 distances between lines of unlike elements by 0.34 eV on average, or 0.16% (HSE06 by 0.26 eV and PBEsol by 0.53 eV), and by 0.5 at most. That met our own marks. It had no case like this one, with such a species on this sort of substrate, so these values' errors may be larger. On the molecules by which we chose the PAW files, r²SCAN's shifts differed on average from those of all-electron PySCF, whose whole core relaxes, by 0.18 eV for Si (7%; 6 molecules; 0.11 eV in the final-state part alone), 0.09 eV for Cl (3%; 7 molecules; 0.03 eV in the final-state part alone), 0.03 eV for O (2%; 8 molecules; 0.05 eV in the final-state part alone) and 0.05 eV for C (1%; 10 molecules; 0.03 eV in the final-state part alone). In tests on a few insulators and semiconductors, a line moved by 0.03 eV on average and 0.16 at most with the holes twice as far apart, at the same coverage (21 holes, in PBEsol); by 0.03 eV on average and 0.10 at most with a thicker slab (9 holes, in PBEsol); by 0.01 eV on average and 0.08 at most with a finer k-mesh (15 holes, in PBEsol); by 0.03 eV on average and 0.13 at most with a cutoff of 600 eV and exact projectors (9 holes, in r²SCAN). Between our thin slabs of one compound, the distance of the substrate's own lines from each other varies by up to about 0.4 eV (0.7 in SrTiO₃). No shift of a surface species from a free molecule was checked against measurements, and such a one also has the error of the face's vacuum level. The lines are for this coverage, and include the field of the species in the other cells. In three PBEsol tests outside metals, a quarter of the coverage moved a line by 0.14 to 0.37 eV, or 14 to 27% of the species' change to the vacuum level. A line also depends on its structure: bonds 0.02 Å shorter moved one molecule's Hf 4f by 0.22 eV.", "substrate": {"about": "Its own lines are of a hole on one atom near the clean slab's middle, which is only 5 Å under its outermost atoms, moved by their initial-state shifts to the mean of that element's atoms there.", "binding_energy_eV": {"Si 2p3/2": {"r²SCAN": 108.86, "HSE06": 108.91, "PBEsol": 108.59}, "O 1s": {"r²SCAN": 538.2, "HSE06": 538.17, "PBEsol": 538.16}}, "standard_deviation_of_those_atoms'_levels_in_r²SCAN_eV": {"Si": 0.18, "O": 0.16}, "electronic_permittivity_in_the_slab's_middle_in_r²SCAN": 2.3, "change_of_the_vacuum_level_from_the_clean_face's_in_r²SCAN_eV": 0.0}, "lines": [{"line": "Si 2p3/2", "atom": "Si1", "which_is": "Si in C3H8ClOSi, bonded to O, C and Cl, and to O of the surface", "atoms_like_it_with_itself": 1, "bond_lengths_ang": {"O": [1.62], "C": [1.84], "Cl": [2.1], "surface O": [1.62]}, "height_over_the_clean_face's_outermost_heavy_atom_ang": 0.7, "binding_energy_eV": {"r²SCAN": 108.08, "HSE06": 108.14, "PBEsol": 107.89}, "shifts": [{"from": "the substrate's own line", "eV": {"r²SCAN": -0.78, "HSE06": -0.77, "PBEsol": -0.69}, "initial-state_part_in_r²SCAN_eV": -0.7, "final-state_part_in_r²SCAN_eV": -0.08}, {"from": "free Si(nPr)Cl3's Si bonded to C and 3 Cl", "eV": {"r²SCAN": -0.82, "HSE06": -0.84, "PBEsol": -0.86}, "initial-state_part_in_r²SCAN_eV": -0.6, "final-state_part_in_r²SCAN_eV": -0.22}], "in_r²SCAN": {"bader_charge_without_and_with_the_hole_e": [3.02, 2.67], "species'_gain_of_bader_electrons_with_the_hole": 0.22, "correction_for_the_hole's_images_already_included_eV": 2.43}}, {"line": "Cl 2p3/2", "atom": "Cl2", "which_is": "Cl in C3H8ClOSi, bonded to Si", "atoms_like_it_with_itself": 1, "bond_lengths_ang": {"Si": [2.1]}, "hydrogen_bonds": ["accepted from O, 2.19 Å from the H"], "height_over_the_clean_face's_outermost_heavy_atom_ang": -0.4, "binding_energy_eV": {"r²SCAN": 205.58, "HSE06": 205.57, "PBEsol": 205.52}, "shifts": [{"from": "free Si(nPr)Cl3's Cl bonded to Si", "eV": {"r²SCAN": -0.57, "HSE06": -0.57, "PBEsol": -0.61}, "initial-state_part_in_r²SCAN_eV": 0.12, "final-state_part_in_r²SCAN_eV": -0.69}], "in_r²SCAN": {"bader_charge_without_and_with_the_hole_e": [-0.76, 0.01], "species'_gain_of_bader_electrons_with_the_hole": 0.11, "correction_for_the_hole's_images_already_included_eV": 2.38}}, {"line": "O 1s", "atom": "O3", "which_is": "O in C3H8ClOSi, bonded to H and Si", "atoms_like_it_with_itself": 1, "bond_lengths_ang": {"H": [0.97], "Si": [1.62]}, "hydrogen_bonds": ["donated to O, 2.00 Å from the H"], "height_over_the_clean_face's_outermost_heavy_atom_ang": 1.2, "binding_energy_eV": {"r²SCAN": 538.2, "HSE06": 538.18, "PBEsol": 538.13}, "shifts": [{"from": "the substrate's own line", "eV": {"r²SCAN": -0.01, "HSE06": 0.01, "PBEsol": -0.03}, "initial-state_part_in_r²SCAN_eV": -0.41, "final-state_part_in_r²SCAN_eV": 0.4}, {"from": "free H2O's O bonded to 2 H", "eV": {"r²SCAN": -1.7, "HSE06": -1.72, "PBEsol": -1.77}, "initial-state_part_in_r²SCAN_eV": 0.44, "final-state_part_in_r²SCAN_eV": -2.14}], "in_r²SCAN": {"bader_charge_without_and_with_the_hole_e": [-1.5, null], "species'_gain_of_bader_electrons_with_the_hole": 0.11, "correction_for_the_hole's_images_already_included_eV": 2.44}}, {"line": "C 1s", "atom": "C4", "which_is": "C in C3H8ClOSi, bonded to 2 H, C and Si", "atoms_like_it_with_itself": 1, "bond_lengths_ang": {"H": [1.09, 1.1], "C": [1.54], "Si": [1.84]}, "height_over_the_clean_face's_outermost_heavy_atom_ang": 2.0, "binding_energy_eV": {"r²SCAN": 289.98, "HSE06": 290.05, "PBEsol": 290.05}, "shifts": [{"from": "free Si(nPr)Cl3's C bonded to 2 H, C and Si", "eV": {"r²SCAN": -0.62, "HSE06": -0.62, "PBEsol": -0.64}, "initial-state_part_in_r²SCAN_eV": -0.22, "final-state_part_in_r²SCAN_eV": -0.4}], "in_r²SCAN": {"bader_charge_without_and_with_the_hole_e": [-0.73, -1.42], "species'_gain_of_bader_electrons_with_the_hole": 0.07, "correction_for_the_hole's_images_already_included_eV": 2.55}}, {"line": "C 1s", "atom": "C5", "which_is": "C in C3H8ClOSi, bonded to 2 H and 2 C", "atoms_like_it_with_itself": 1, "bond_lengths_ang": {"H": [1.09, 1.09], "C": [1.52, 1.54]}, "height_over_the_clean_face's_outermost_heavy_atom_ang": 1.4, "binding_energy_eV": {"r²SCAN": 290.34, "HSE06": 290.37, "PBEsol": 290.36}, "shifts": [{"from": "free Si(nPr)Cl3's C bonded to 2 H and 2 C", "eV": {"r²SCAN": -0.68, "HSE06": -0.67, "PBEsol": -0.7}, "initial-state_part_in_r²SCAN_eV": -0.13, "final-state_part_in_r²SCAN_eV": -0.55}], "in_r²SCAN": {"bader_charge_without_and_with_the_hole_e": [0.07, -1.06], "species'_gain_of_bader_electrons_with_the_hole": 0.05, "correction_for_the_hole's_images_already_included_eV": 2.53}}, {"line": "C 1s", "atom": "C6", "which_is": "C in C3H8ClOSi, bonded to 3 H and C", "atoms_like_it_with_itself": 1, "bond_lengths_ang": {"H": [1.09, 1.09, 1.09], "C": [1.52]}, "height_over_the_clean_face's_outermost_heavy_atom_ang": 2.5, "binding_energy_eV": {"r²SCAN": 290.11, "HSE06": 290.13, "PBEsol": 290.11}, "shifts": [{"from": "free Si(nPr)Cl3's C bonded to 3 H and C", "eV": {"r²SCAN": -0.67, "HSE06": -0.67, "PBEsol": -0.7}, "initial-state_part_in_r²SCAN_eV": -0.2, "final-state_part_in_r²SCAN_eV": -0.47}], "in_r²SCAN": {"bader_charge_without_and_with_the_hole_e": [-0.01, -1.07], "species'_gain_of_bader_electrons_with_the_hole": 0.04, "correction_for_the_hole's_images_already_included_eV": 2.62}}, {"line": "O 1s", "atom": "O7", "which_is": "surface O bonded to Si, and to Si of the species", "atoms_like_it_with_itself": 1, "bond_lengths_ang": {"Si": [1.61], "species Si": [1.62]}, "height_over_the_clean_face's_outermost_heavy_atom_ang": -0.4, "binding_energy_eV": {"r²SCAN": 538.08, "HSE06": 538.05, "PBEsol": 538.05}, "shifts": [{"from": "the substrate's own line", "eV": {"r²SCAN": -0.13, "HSE06": -0.12, "PBEsol": -0.11}, "initial-state_part_in_r²SCAN_eV": -0.15, "final-state_part_in_r²SCAN_eV": 0.02}], "in_r²SCAN": {"bader_charge_without_and_with_the_hole_e": [-1.62, -0.91], "correction_for_the_hole's_images_already_included_eV": 2.33}}], "agreement_of_the_functionals": {"shifts_whose_sign_they_agree_on": 8, "shifts_whose_sign_they_disagree_on": 0, "other_shifts_within_0.1_eV_of_zero_in_one_or_more": 1, "their_mean_span": "0.04 eV, or 6% of the shifts' mean size"}, "clean_face's_top_atoms'_binding_energies_in_r²SCAN_eV": ["O bonded to H and Si, 0.0 Å deep: 537.80", "O bonded to H and Si, 0.4 Å deep: 538.92", "Si bonded to 4 O, 1.7 Å deep: 108.88", "O bonded to 2 Si, 2.8 Å deep: 538.15"], "structure": {"about": "In Å, with z along the outward normal. The atoms with lines are numbered, and the rest of the species and the slab's nearest atoms follow.", "cell_ang": [[12.048, 0.0, 0.0], [-0.184, 12.041, 0.0], [0.0, 0.0, 24.0]], "atoms": ["Si1 0.00 0.00 0.00", "Cl2 1.34 1.25 -1.02", "O3 -1.22 0.93 0.51", "C4 0.96 -0.87 1.31", "C5 2.04 -1.79 0.73", "C6 2.81 -2.54 1.80", "O7 -0.51 -1.09 -1.09", "H 2.14 -3.16 2.40", "H 3.32 -1.85 2.47", "H 3.57 -3.19 1.35", "H 2.73 -1.20 0.12", "H 1.57 -2.51 0.04", "H 1.40 -0.13 1.99", "H 0.25 -1.45 1.91", "H -2.13 0.80 0.18", "Si -1.37 -1.23 -2.44", "O -3.92 0.91 -0.70", "H 0.02 2.98 -0.84", "H -3.90 1.89 -0.86", "O -1.08 -2.73 -3.01", "O -0.98 -0.03 -3.44", "O -2.94 -1.06 -2.14", "H -2.40 3.28 -0.86", "O 2.84 -4.32 -1.95", "Si -4.19 0.00 -1.99", "O -0.64 3.68 -0.92", "O -3.31 3.38 -1.19", "O 5.10 -3.09 -1.89"]}, "run_times": ["the ground state of a slab in VASP, in PBEsol and then r²SCAN and then HSE06, with its answer to a field (114 atoms): 846 s on 16 vCPUs (AMD EPYC).", "a core hole of a slab in VASP, in PBEsol and then r²SCAN and then HSE06, 7 runs (114 atoms): 443 to 706 s each on 16 vCPUs (AMD EPYC, Intel Xeon)."]}